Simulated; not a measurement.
{"formula": "NbON", "space_group": "P1", "property": "relaxed structure and formation energy", "method": {"name": "r²SCAN", "program": "dft", "known_error": "On oxides and halides in our tests, it missed measured formation enthalpies by 0.07 eV per atom and volumes by 1% on average. Its competing phases and elements may have used any of our builds. Put on one zero, their energies agreed within 0.13 meV per atom in nine of ten, but about one magnetic run in fifty ended in another state."}, "notes": ["A learned potential took the relaxation's first steps, and DFT finished it. No distortion of lower symmetry was looked for, except any that an order of spins or orbitals brings, so the crystal may be unstable against one.", "The hull is built from a list of measured and predicted phases of these elements, in the same method. Most of those were relaxed by a learned potential and then loosely by DFT, which in a few left the potential's cell as it was.", "In our tests the cohesive energies of 22 transition metals missed by 0.4 eV per atom on average, and a compound carries its elements' errors in proportion.", "A label such as Nb1 counts that element's sites, in the structure's order.", "The formation energy is relative to bcc Nb, O₂ molecules and N₂ molecules.", "The relaxed crystal is itself among the listed phases, one from the Materials Project.", "The gap in r²SCAN is typically 20 to 30% too narrow, by our tests."], "caution": "Some of these results are doubtful; see the notes after them.", "structure": {"cell": {"a": 4.985, "b": 5.209, "c": 10.093, "alpha": 89.81, "beta": 89.99, "gamma": 80.16}, "sites": [["Nb", "1a", 0, 0, 0], ["Nb", "1a", 0.0003, 0.5061, 0.703], ["Nb", "1a", 0.4097, 0.4407, 0.952], ["Nb", "1a", 0.4122, 0.9421, 0.7508], ["Nb", "1a", 0.4166, 0.4317, 0.451], ["Nb", "1a", 0.423, 0.95, 0.2552], ["Nb", "1a", 0.9875, 0.0108, 0.5025], ["Nb", "1a", 0.9906, 0.4995, 0.1972], ["O", "1a", 0.1469, 0.7506, 0.3521], ["O", "1a", 0.6367, 0.574, 0.3148], ["O", "1a", 0.6433, 0.0717, 0.8874], ["O", "1a", 0.644, 0.5725, 0.8162], ["O", "1a", 0.7626, 0.3681, 0.0662], ["O", "1a", 0.7632, 0.3711, 0.5695], ["O", "1a", 0.7638, 0.8701, 0.1359], ["O", "1a", 0.7644, 0.8738, 0.6396], ["N", "1a", 0.1419, 0.2549, 0.3485], ["N", "1a", 0.1487, 0.2478, 0.8497], ["N", "1a", 0.1497, 0.7478, 0.8524], ["N", "1a", 0.2529, 0.6927, 0.098], ["N", "1a", 0.2565, 0.6999, 0.5944], ["N", "1a", 0.2585, 0.1962, 0.1034], ["N", "1a", 0.2581, 0.2001, 0.6057], ["N", "1a", 0.6458, 0.0719, 0.3871]], "relaxed_in": "r²SCAN", "before_relaxation": {"source": "a calculated one from the Materials Project", "space_group": "P1", "cell": {"a": 5.037, "b": 5.263, "c": 10.234, "alpha": 89.76, "beta": 89.98, "gamma": 80.13}, "sites": [["Nb", "1a", 0, 0, 0], ["Nb", "1a", 0.0003, 0.5081, 0.7036], ["Nb", "1a", 0.4063, 0.4399, 0.9523], ["Nb", "1a", 0.4086, 0.9425, 0.7505], ["Nb", "1a", 0.4124, 0.4333, 0.4517], ["Nb", "1a", 0.4198, 0.9484, 0.2557], ["Nb", "1a", 0.9864, 0.0137, 0.502], ["Nb", "1a", 0.9907, 0.4992, 0.1971], ["O", "1a", 0.1415, 0.7465, 0.3525], ["O", "1a", 0.6311, 0.5655, 0.3103], ["O", "1a", 0.6371, 0.0633, 0.8922], ["O", "1a", 0.6383, 0.5643, 0.8113], ["O", "1a", 0.7644, 0.3754, 0.0616], ["O", "1a", 0.7662, 0.3821, 0.5642], ["O", "1a", 0.7671, 0.8778, 0.1407], ["O", "1a", 0.7669, 0.8839, 0.6445], ["N", "1a", 0.1369, 0.2511, 0.348], ["N", "1a", 0.143, 0.2452, 0.8494], ["N", "1a", 0.1449, 0.745, 0.853], ["N", "1a", 0.255, 0.6947, 0.0977], ["N", "1a", 0.2581, 0.7057, 0.5938], ["N", "1a", 0.2599, 0.1983, 0.1039], ["N", "1a", 0.2615, 0.2056, 0.6064], ["N", "1a", 0.6407, 0.064, 0.3918]]}}, "values": {"formation_energy_eV_per_atom": -1.963, "energy_above_hull_meV_per_atom": 25, "cohesive_energy_eV_per_atom": 6.65, "band_gap_eV": 1.89, "gap_is_direct": false, "least_direct_gap_eV": 2.03, "density_g_per_cm3": 6.32, "volume_Å3_per_atom": 10.76, "magnetic_order": "none", "dimensions_of_bonding": 3, "is_polar": true, "nearest_neighbours_Å": {"Nb–N": 1.91, "Nb–O": 1.94}, "neighbours": {"Nb1, Nb2, Nb3, Nb4, Nb5 and Nb7": "3 O at 1.98 to 2.19 Å and 4 N at 2.04 to 2.24 Å", "Nb6": "4 N at 1.91 to 2.33 Å and 3 O (1 at 2.07, 1 at 2.10 and 1 at 2.15 Å)", "Nb8": "4 O at 1.94 to 2.26 Å and 3 N (1 at 2.04, 1 at 2.05 and 1 at 2.11 Å)", "O1": "4 Nb (2 at 2.10, 1 at 2.19 and 1 at 2.26 Å)", "O2, O3, O4, O5, O6, O7 and O8": "3 Nb at 1.94 to 2.18 Å", "N1, N2, N3, N6 and N7": "4 Nb at 2.04 to 2.22 Å", "N4 and N5": "4 Nb at 2.04 to 2.33 Å", "N8": "3 Nb (1 at 1.91, 1 at 2.04 and 1 at 2.12 Å)"}, "shortest_distances_of_other_pairs_Å": {"Nb–Nb": 3.2}, "lowest_mixture_of_other_formulas": [{"formula": "Nb3N5", "space_group": "Cmcm", "share_of_atoms": 0.533, "formation_energy_eV_per_atom": -1.075, "structure_is_from": "the Materials Project"}, {"formula": "Nb2O5", "space_group": "C2/c", "share_of_atoms": 0.467, "formation_energy_eV_per_atom": -2.889, "structure_is_from": "the Materials Project"}], "energy_above_that_mixture_meV_per_atom": -42}, "measured": ["Measured on NbNO (P21/c): band gap 2.1 eV (film).", "Measured on NbNO (P21/c): optical gap 2.1 eV (at an unstated temperature, on a film).", "Measured on NbNO (P21/c): volume 10.65 Å³/atom (diffraction)."], "notes_on_the_results": {"notes": ["Through its 3 to 4 O and 3 to 4 N, each Nb shares edges with 7 Nb, and corners with 4 Nb.", "The crystal lies 25 meV per atom above another structure of this formula, a measured one (COD 1525453) in space group P2_1/c. That structure has a formation energy of −1.989 eV per atom and 10.7 Å³ per atom, and is listed with 12 atoms in its primitive cell. On its own mesh of k-points, that structure's gap is 2.0 eV in r²SCAN.", "No moments survive from a start with parallel spins.", "The band gap is indirect, from the zone-boundary point k = (0, 0, 0.5) to the zone-boundary point k = (0.5, 0, 0). The least direct gap lies at Γ. Here k is in the reciprocal axes of the conventional cell."]}, "run_times": {"relaxation_and_ground_state": ["The learned potential PET-MAD, first guess at the structure, which DFT may not use (24 atoms): 19 s on 4 vCPUs (AMD EPYC).", "r²SCAN single point, 2 runs (24 atoms): 16 s (40 k-points, spin-polarised) and 17 s (144 k-points) on 16 vCPUs (AMD EPYC).", "r²SCAN relaxation (24 atoms, 40 k-points, 7 steps): 14 s on 16 vCPUs (AMD EPYC).", "r²SCAN single point with band energies, 3 runs (24 atoms, 40 k-points): from 11 s (bands at 15 k-points) to 24 s (bands at 135 k-points) on 16 vCPUs (AMD EPYC), summing to 53 s.", "Together these used 28 vCPU-minutes."]}}